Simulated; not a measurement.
{"material": "amorphous SiO₂/largely crystalline HfO₂ with an oxide layer of 75% Sr and 25% Ge", "family": "dipole layers between amorphous silica and largely crystalline hafnia", "design": {"dopant": "Ge", "codopant": "Sr", "share": 75}, "added_cations_1e14_per_cm2": {"Ge": 1.81, "Sr": 5.44}, "method": "Learned potentials made this structure. NEP89 quenched the two films, and PET-MAD relaxed them, and then, with every mass set to 25 u, melted the middle of the stack at 5000 K, held it at 3200 K for 4.5 ps, cooled it to 1400 K in 9 ps and then to 100 K, and relaxed it. r²SCAN at 500 eV (PAW, Γ point, dipole correction) then relaxed it for up to 12 steps, towards 0.12 eV/Å. Atoms tagged 0 stayed where the potentials put them, and those tagged 2 moved as one body. The undoped stacks' and crystalline oxides' values were calculated beforehand in the DFT code, with the same PAW files. A threshold shift is the vacuum step of a blank, which is the same stack with a layer of HfO₂, less this stack's.", "check_against_measurements": "This method missed its check: for six elements, differences between mean shifts were 0.32 V off, where 0.25 was allowed and predicting no change gives 0.44. That supports a large change's direction, and not its size. The other quantities are unchecked. No measured shift was compared for Ge. Measured with Sr alone, in other stacks: the most negative of five caps of unknown dose (Kirsch et al., Applied Physics Letters, 2008), whose shifts were 0.25 to 0.6 V in size (Sivasubramani et al., VLSI Symposium 2007).", "limits": "There is no silicon channel, gate metal or fixed charge, and the layer was put at the interface by hand. The potentials have no explicit long-range electrostatics. PET-MAD's energies favour large dipoles more than r²SCAN's do, so it probably exaggerates differences between layers. The slab's free faces can set its gap. The melt's height is fixed by an assumed volume for each oxide, which the added thickness mostly repeats.", "note": "This is one small glass. Its step scatters from glass to glass by 0.6 to 1.2 V, depending on the layer, so only the mean of many is a prediction. A state's shares are as the DFT code divides it among the atoms, and another division would give other shares.", "zero_of_the_shifts": "The blank only adds HfO₂ to HfO₂, which should shift nothing, yet its vacuum step lies 0.26 ± 0.05 V from that of the stack with no layer, for an unknown cause. So the zero of these shifts is unsure by about that much, and those from the blank were mostly more negative than the measured ones.", "threshold_shift_of_all_cells_V": {"mean": -0.923, "standard_error": 0.083, "cells": 128, "mean_from_the_stack_with_no_layer": -0.659}, "r2SCAN": {"vacuum_step_hafnia_less_silica_eV": -1.27, "slab_gap_eV": 4.288, "highest_filled_state_shares": {"O": 0.94, "Si": 0.03, "Hf": 0.0, "Sr": 0.02, "Ge": 0.0}, "lowest_empty_state_shares": {"O": 0.59, "Si": 0.11, "Hf": 0.13, "Sr": 0.09, "Ge": 0.08}, "threshold_shift_V": -0.39, "largest_force_left_eV_per_angstrom": 1.699, "dopants": {"Ge": {"effective_coordination_number": 4.39, "oxygen_bond_angstrom": 1.793, "share_of_its_oxygens_on_Si": 0.56, "share_of_its_oxygens_on_Hf": 0.22}, "Sr": {"effective_coordination_number": 5.71, "oxygen_bond_angstrom": 2.574, "share_of_its_oxygens_on_Si": 0.46, "share_of_its_oxygens_on_Hf": 0.54}}, "Si_O_Si_bridges": 42, "oxygens_on_one_Si": 12, "O_O_bonds": 0}, "structure_from_the_learned_potentials": {"cell_angstrom": [10.5, 10.5, 29.0], "elements": "O O O O O O Si O O O O Si O Si O O O O O O Si Si O O O Si O O Si Si O O Si O O O Si Si O O O Si O Si O Si O O O O O Si Si Si O O Si Si O Si O Si O Si O O O Si O O O Si O Hf Hf O O Hf O Hf Hf O O Hf O O Hf O O O O O Hf Hf Hf O O O O O O Hf O Hf O O O Hf O Hf O Hf Hf Hf O O Hf O O O O O O Hf O O O O O O O O Hf O O O Hf Hf O O Hf Hf O O O O O O Sr O Sr Sr O Ge O O Sr Sr Ge O Sr O", "tags": "011100101001001010101011100101000010110010110100011001110010010011011101122211221122222221111111222122221222111221111121211112221121122121222111111111111111111111", "positions_angstrom": [[5.513, 0.102, 5.447], [9.525, 0.675, 9.626], [1.568, 4.79, 10.885], [5.748, 6.995, 10.496], [1.048, 9.253, 6.21], [4.401, 6.578, 8.335], [4.427, 3.398, 9.58], [0.268, 1.223, 5.406], [5.435, 1.075, 12.572], [9.171, 1.807, 7.392], [7.974, 6.078, 5.277], [4.498, 10.415, 13.39], [6.774, 4.021, 6.256], [9.333, 6.546, 8.019], [4.557, 4.574, 10.662], [2.059, 8.61, 8.524], [9.495, 7.112, 12.369], [5.366, 3.629, 8.337], [9.449, 6.848, 9.63], [2.837, 3.448, 8.897], [4.926, 7.777, 9.286], [8.251, 4.642, 6.056], [2.809, 5.178, 15.649], [3.481, 6.414, 11.912], [4.852, 6.866, 16.503], [6.03, 10.327, 8.461], [4.247, 4.987, 6.293], [6.234, 10.408, 10.056], [10.263, 1.562, 8.544], [2.211, 8.83, 10.074], [8.074, 7.434, 7.464], [4.642, 2.486, 6.038], [9.298, 1.867, 5.772], [9.106, 3.44, 5.334], [1.008, 0.406, 15.026], [2.879, 0.58, 5.946], [6.207, 1.118, 11.141], [2.333, 5.326, 12.219], [4.71, 0.629, 7.92], [7.489, 8.835, 5.351], [5.282, 9.059, 13.243], [4.408, 0.924, 6.33], [1.064, 7.982, 10.876], [1.646, 3.368, 10.06], [7.22, 0.104, 7.407], [4.183, 5.436, 16.496], [5.75, 8.758, 8.224], [9.016, 5.047, 7.445], [2.831, 7.26, 6.39], [2.072, 2.344, 11.256], [1.906, 10.378, 10.315], [1.318, 0.357, 6.326], [1.547, 7.996, 7.116], [1.906, 4.597, 14.444], [1.408, 5.88, 13.472], [2.923, 4.09, 13.221], [7.268, 7.373, 6.031], [4.265, 6.544, 6.713], [10.454, 0.617, 12.152], [5.257, 3.793, 6.725], [1.049, 0.831, 7.863], [4.98, 5.894, 11.498], [5.643, 7.14, 6.071], [7.098, 10.354, 5.795], [5.291, 2.228, 10.374], [3.806, 8.524, 10.211], [0.276, 7.023, 7.399], [9.206, 0.275, 11.135], [3.747, 4.952, 18.04], [0.293, 2.926, 9.298], [8.124, 0.929, 5.134], [9.93, 7.702, 10.979], [8.955, 3.281, 16.531], [0.389, 1.89, 23.436], [0.39, 7.145, 23.434], [5.642, 3.044, 23.857], [0.304, 10.105, 18.122], [5.733, 3.704, 18.307], [9.143, 8.295, 23.859], [9.14, 9.73, 22.33], [0.304, 0.859, 19.746], [9.139, 9.962, 20.18], [2.134, 8.293, 23.86], [7.389, 7.147, 23.439], [7.389, 0.641, 21.849], [3.889, 0.641, 21.847], [2.14, 4.479, 22.337], [5.64, 8.294, 23.866], [9.14, 5.853, 23.807], [5.624, 4.665, 20.127], [7.16, 2.391, 18.545], [2.357, 7.262, 19.517], [2.625, 0.436, 16.001], [1.868, 8.815, 18.258], [7.523, 0.738, 19.708], [9.183, 7.277, 19.889], [7.393, 3.367, 22.043], [3.89, 5.892, 21.852], [0.393, 5.884, 21.854], [7.742, 10.292, 17.99], [0.391, 3.358, 22.045], [3.889, 7.143, 23.438], [5.637, 0.603, 23.804], [2.138, 9.728, 22.329], [7.817, 1.085, 11.56], [0.389, 8.608, 22.036], [2.142, 5.851, 23.809], [5.641, 4.484, 22.333], [3.492, 10.252, 18.022], [3.737, 0.755, 19.745], [5.487, 7.242, 19.72], [5.639, 9.732, 22.335], [9.143, 4.482, 22.336], [7.396, 6.31, 19.715], [7.45, 7.549, 18.091], [9.155, 4.784, 20.194], [2.016, 3.308, 18.405], [5.626, 10.377, 20.063], [2.138, 3.04, 23.865], [2.58, 2.273, 16.83], [3.89, 3.366, 22.048], [0.418, 4.691, 18.26], [2.18, 4.741, 20.205], [3.908, 6.064, 19.829], [5.373, 4.295, 16.238], [9.138, 0.6, 23.803], [3.89, 8.615, 22.05], [0.389, 0.634, 21.851], [9.402, 5.805, 15.175], [9.126, 2.025, 20.034], [7.388, 5.893, 21.855], [0.241, 2.21, 18.179], [9.106, 8.686, 18.173], [9.14, 3.042, 23.862], [5.638, 5.852, 23.807], [7.452, 4.951, 18.197], [7.39, 1.897, 23.432], [0.405, 6.132, 19.651], [7.389, 8.615, 22.048], [2.138, 0.598, 23.801], [3.888, 1.893, 23.433], [9.133, 3.502, 18.55], [2.056, 9.938, 20.178], [0.34, 7.466, 18.02], [2.935, 0.002, 12.783], [4.315, 0.526, 14.885], [8.232, 3.347, 13.984], [9.064, 8.739, 16.172], [5.568, 8.942, 17.748], [5.948, 5.64, 12.728], [7.326, 6.31, 16.123], [9.502, 0.833, 16.093], [4.348, 2.439, 18.908], [1.701, 0.732, 11.806], [0.673, 3.656, 14.808], [2.252, 8.859, 16.335], [0.346, 7.809, 14.904], [7.156, 7.85, 12.462], [9.404, 4.087, 15.011], [9.012, 9.154, 11.015], [5.904, 3.391, 13.859], [2.044, 1.976, 19.92]]}, "structure_after_r2SCAN": {"cell_angstrom": [10.5, 10.5, 29.0], "elements": "O O O O O O Si O O O O Si O Si O O O O O O Si Si O O O Si O O Si Si O O Si O O O Si Si O O O Si O Si O Si O O O O O Si Si Si O O Si Si O Si O Si O Si O O O Si O O O Si O Hf Hf O O Hf O Hf Hf O O Hf O O Hf O O O O O Hf Hf Hf O O O O O O Hf O Hf O O O Hf O Hf O Hf Hf Hf O O Hf O O O O O O Hf O O O O O O O O Hf O O O Hf Hf O O Hf Hf O O O O O O Sr O Sr Sr O Ge O O Sr Sr Ge O Sr O", "tags": "011100101001001010101011100101000010110010110100011001110010010011011101122211221122222221111111222122221222111221111121211112221121122121222111111111111111111111", "positions_angstrom": [[5.513, 0.102, 5.447], [9.451, 0.657, 9.542], [1.451, 4.788, 10.71], [5.649, 7.053, 10.548], [1.048, 9.253, 6.21], [4.401, 6.578, 8.335], [4.408, 3.448, 9.586], [0.268, 1.223, 5.406], [5.336, 0.91, 12.492], [9.171, 1.807, 7.392], [7.974, 6.078, 5.277], [4.468, 10.452, 13.506], [6.774, 4.021, 6.256], [9.333, 6.546, 8.019], [4.503, 4.601, 10.71], [2.059, 8.61, 8.524], [9.379, 7.202, 12.275], [5.366, 3.629, 8.337], [9.396, 6.774, 9.601], [2.837, 3.448, 8.897], [4.868, 7.814, 9.298], [8.251, 4.642, 6.056], [1.673, 5.49, 15.473], [3.238, 6.453, 11.785], [3.736, 7.222, 15.941], [6.03, 10.327, 8.461], [4.247, 4.987, 6.293], [6.157, 10.432, 10.044], [10.263, 1.562, 8.544], [2.136, 8.908, 10.088], [8.074, 7.434, 7.464], [4.642, 2.486, 6.038], [9.298, 1.867, 5.772], [9.106, 3.44, 5.334], [1.043, 1.552, 13.872], [2.879, 0.58, 5.946], [6.155, 1.133, 11.117], [2.066, 5.414, 12.061], [4.71, 0.629, 7.92], [7.489, 8.835, 5.351], [5.33, 9.127, 13.9], [4.408, 0.924, 6.33], [0.931, 8.019, 10.761], [1.634, 3.295, 10.06], [7.22, 0.104, 7.407], [3.182, 5.761, 16.038], [5.75, 8.758, 8.224], [9.016, 5.047, 7.445], [2.831, 7.26, 6.39], [1.983, 2.329, 11.333], [1.881, 10.42, 10.588], [1.318, 0.357, 6.326], [1.547, 7.996, 7.116], [1.132, 4.724, 14.131], [0.957, 6.014, 13.092], [2.417, 4.192, 13.218], [7.268, 7.373, 6.031], [4.265, 6.544, 6.713], [10.246, 0.451, 12.074], [5.257, 3.793, 6.725], [1.049, 0.831, 7.863], [4.802, 6.002, 11.518], [5.643, 7.14, 6.071], [7.098, 10.354, 5.795], [5.234, 2.28, 10.437], [3.751, 8.602, 10.196], [0.276, 7.023, 7.399], [9.068, 0.203, 11.014], [2.874, 5.394, 17.61], [0.278, 2.894, 9.294], [8.124, 0.929, 5.134], [9.804, 7.731, 10.876], [7.914, 3.822, 15.88], [-0.494, 2.537, 22.794], [-0.494, 7.792, 22.792], [4.759, 3.69, 23.216], [-0.545, 10.705, 17.416], [4.856, 4.182, 17.855], [8.26, 8.942, 23.217], [8.257, 10.377, 21.688], [-0.573, 1.438, 19.082], [8.308, 10.58, 19.57], [1.251, 8.94, 23.218], [6.506, 7.794, 22.797], [6.506, 1.288, 21.208], [3.005, 1.288, 21.206], [1.256, 5.126, 21.696], [4.756, 8.942, 23.225], [8.256, 6.5, 23.166], [4.747, 5.294, 19.55], [6.294, 2.876, 17.946], [1.507, 7.854, 18.817], [2.264, 1.066, 15.368], [1.044, 9.457, 17.588], [6.679, 1.215, 19.046], [8.355, 7.894, 19.05], [6.51, 4.014, 21.401], [3.006, 6.539, 21.21], [-0.491, 6.531, 21.213], [6.922, 10.759, 17.288], [-0.492, 4.005, 21.403], [3.006, 7.79, 22.797], [4.753, 1.25, 23.162], [1.255, 10.375, 21.687], [7.745, 1.066, 11.505], [-0.494, 9.255, 21.394], [1.259, 6.498, 23.167], [4.758, 5.131, 21.691], [2.785, 10.693, 17.397], [2.902, 1.234, 19.136], [4.687, 7.821, 18.931], [4.756, 10.378, 21.693], [8.26, 5.128, 21.694], [6.585, 6.913, 18.988], [6.691, 8.019, 17.171], [8.284, 5.408, 19.522], [1.164, 3.892, 17.853], [4.791, 10.9, 19.485], [1.254, 3.687, 23.224], [1.953, 2.787, 16.349], [3.006, 4.013, 21.406], [-0.476, 5.284, 17.595], [1.266, 5.34, 19.561], [3.088, 6.721, 19.22], [4.321, 4.59, 15.732], [8.255, 1.247, 23.161], [3.007, 9.262, 21.408], [-0.494, 1.281, 21.209], [8.354, 6.26, 14.505], [8.27, 2.599, 19.361], [6.505, 6.54, 21.213], [-0.588, 2.806, 17.486], [8.279, 9.242, 17.197], [8.256, 3.69, 23.221], [4.754, 6.5, 23.165], [6.527, 5.454, 17.593], [6.506, 2.544, 22.79], [-0.455, 6.71, 18.977], [6.505, 9.262, 21.406], [1.255, 1.245, 23.159], [3.005, 2.54, 22.792], [8.243, 4.04, 17.915], [1.165, 10.521, 19.498], [-0.391, 8.034, 17.219], [2.896, -0.132, 12.965], [4.237, 0.994, 14.836], [7.557, 3.589, 13.251], [8.609, 9.374, 15.253], [4.839, 9.483, 16.762], [5.557, 5.803, 12.904], [6.169, 6.5, 15.454], [9.384, 1.493, 15.108], [3.562, 2.928, 18.496], [1.53, 0.77, 12.155], [-0.289, 4.044, 14.349], [1.344, 9.677, 15.596], [-0.123, 7.801, 14.688], [7.271, 7.807, 12.912], [8.44, 4.539, 14.354], [8.817, 9.115, 10.825], [5.185, 3.397, 13.608], [1.185, 2.522, 19.269]]}, "run_times": ["melt and quench of 2 cells with the learned potential PET-MAD, 64 runs (162 atoms): 2,434 to 6,188 s each on 4 vCPUs (AMD EPYC, Intel Xeon).", "r²SCAN relaxation, 128 runs (162 atoms): 106 to 1,242 s each on 16 vCPUs (AMD EPYC, Intel Xeon).", "HSE06 single point, 4 runs (162 atoms): 413 to 866 s each on 16 vCPUs (AMD EPYC, Intel Xeon)."]}